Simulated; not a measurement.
{"formula": "K3OI", "space_group": "Pm-3m", "property": "point defect", "of": {"defect": "Ba on K's site"}, "method": {"name": "HSE06 supercell at one k-point, with the atoms held where r²SCAN+rVV10 left them after a search in PBEsol, and corrected for its size", "program": "VASP 6.6.1, with our DFT code for the band gap and the permittivities, and pydefect 0.10.1 for the correction"}, "notes": ["Charges from +1 to −1 were calculated, in a supercell of 50 atoms whose images lie 11.7 Å apart. There, at one mean-value k-point, away from Γ, VASP relaxed nine defect structures with PBEsol, and then, with r²SCAN+rVV10, the best at each charge that the defect held. A relaxation stops, often at its first step in the second functional, once it is predicted to gain under 4 meV more in the first or 8 meV in the second, and that gain is counted. One that runs out of steps may have up to 50 meV left. The size correction (after Kumagai and Oba) uses a static permittivity of 7.8.", "Only the nearest neighbours are listed, so longer bonds may be left out.", "A shallow level's depth isn't the hybrid's own, since the model takes its mass and permittivity from the study in r²SCAN.", "The remaining notes are on the crystal's structure and ground state.", "The gap in r²SCAN+rVV10 is typically 20 to 30% too narrow, by our tests."], "caution": "Some of these results are doubtful; see the notes after them.", "structure": {"cell": {"a": 5.25}, "sites": [["K", "3c", 0, 0.5, 0.5], ["O", "1b", 0.5, 0.5, 0.5], ["I", "1a", 0, 0, 0]], "relaxed_in": "r²SCAN+rVV10", "starting_structure": "a measured one from the Crystallography Open Database"}, "values": {"host_band_gap_eV": 2.37, "stable_charges": [1, 0], "transition_levels": [{"charges": "+1/0", "above_valence_band_eV": 2.3, "below_conduction_band_eV": 0.08, "kind": "shallow donor"}]}, "ground_state": {"method": "r²SCAN+rVV10", "program": "our DFT code", "energy_above_hull_meV_per_atom": 0, "magnetic_order": "none"}, "notes_on_the_results": {"notes": ["VASP then ran HSE06 on two of the defect's structures and on the perfect cell, with the atoms held. Those are the states that were stable in r²SCAN or might become so, and the hybrid hasn't tested any other charge. The valence-band top is the perfect cell's highest level, moved by r²SCAN's step from its k-point to the true top, and the gap of 2.4 eV is HSE06's by our DFT code. These values leave out spin–orbit coupling, which hardly changes the ground state's gap.", "As the Fermi level rises through the gap, the defect's charge goes from +1 to 0. (+1/0) is shallow: no deeper state of its electron was found, and a hydrogen-like model with a calculated band mass of 0.35 free-electron masses binds it by roughly 0.077 eV. No negative state was found to be stable in the gap.", "Counting from the valence-band top, the study from r²SCAN+rVV10's energies, in the same gap, has (+1/0) shallow, about 0.077 eV from the conduction-band bottom by a hydrogen-like model.", "At a charge of +1, it has 2 O at 2.50 Å, where K had 2 O at 2.62 Å.", "In HSE06 some of the charge is in a band at a charge of 0, so that state is left out.", "At a charge of −1 the extra electrons spread widely from each of the search's usual starting structures that settled in PBEsol, whose conduction band lies too low. So three distorted starting structures were relaxed again at a k-point where that band lies 0.61 eV higher. None gave a settled structure with those electrons localised in the gap. A DX centre isn't ruled out.", "These further numbers aren't settled. A state at a charge of 0 isn't counted, since some of the charge is in a band. If it is counted, then by HSE06's own states, at +1 and 0, (+1/0) lies 0.09 eV inside the conduction band. The energy of so spread an electron depends on the cell. At its one k-point, the perfect crystal's lowest empty level lies 0.47 eV above the conduction-band bottom, and the electron gains up to 0.09 eV by exchange with itself.", "The remaining notes are on the crystal's structure and ground state.", "Learned potentials relaxed some other structures of this formula and put them higher, and DFT didn't calculate them, so one may still be lower."], "on_the_method": {"known_error": "Twenty donors' levels were 0.13 eV from measured ones on average, but the eight deeper than 0.1 eV were 0.3 off and the worst 1.2."}}, "run_times": {"this_property": ["Our DFT code, r²SCAN single point, 2 runs (5 atoms): 5 s (54 k-points) and 5 s (256 k-points) on 4 vCPUs (AMD EPYC).", "Our DFT code, r²SCAN single point with band energies, 2 runs (5 atoms, 54 k-points): 5 s (bands at 2 k-points) and 7 s (bands at 36 k-points) on 4 vCPUs (AMD EPYC).", "Our DFT code, HSE06 single point (5 atoms, 54 k-points): 9 s on 16 vCPUs (AMD EPYC).", "Our DFT code, r²SCAN single point with band energies (5 atoms, 128 k-points, bands at 4 k-points): 6 s on 4 vCPUs (AMD EPYC).", "Our DFT code, r²SCAN DFPT Γ-point phonons, permittivity and Born charges with their ground state (5 atoms, 5×5×5 k-mesh, further k-points of its own for the field's response): 32 s on 4 vCPUs (AMD EPYC).", "pydefect, finite-size charge corrections, 10 runs: 2 to 3 s each on 4 vCPUs (AMD EPYC), summing to 21 s.", "Its runs, timed or not, include those on the perfect crystal, and the semilocal search for the defect's structures."]}}